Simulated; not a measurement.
{"formula": "LaMn7O12", "space_group": "C2/m", "property": "magnetic ground state among collinear orders", "method": {"name": "r²SCAN+U (U = 1.7 eV on Mn)", "program": "dft", "known_error": "On oxides and halides with a U in our tests, it told rightly whether a magnet has a net moment or is an antiferromagnet in 158 of 184, missed measured ordered moments by 0.3 μB on average, and gave an order to 10 of 11 that really have none."}, "notes": ["The moments are spins alone, and a site's is that within a sphere whose radius is about 0.4 of its atom's shortest bond.", "A label such as Mn1 counts that element's sites, in the structure's order.", "The polarisation is averaged over about 0.1 eV."], "caution": "Some of these results are doubtful; see the notes after them.", "structure": {"cell": {"a": 10.565, "b": 7.473, "c": 7.477, "beta": 134.61}, "sites": [["La", "2a", 0, 0, 0], ["Mn", "2b", 0, 0.5, 0], ["Mn", "2c", 0, 0, 0.5], ["Mn", "2d", 0, 0.5, 0.5], ["Mn", "4e", 0.25, 0.25, 0], ["Mn", "4f", 0.25, 0.25, 0.5], ["O", "4i", 0.1726, 0, 0.8651], ["O", "4i", 0.1776, 0, 0.4879], ["O", "8j", 0.0081, 0.3096, 0.8327], ["O", "8j", 0.1905, 0.3242, 0.6874]], "relaxed_in": "r²SCAN+U (U = 1.7 eV on Mn)", "starting_structure": "a calculated one from the Materials Project"}, "values": {"magnetic_order": "ferromagnetic", "kind_of_order_is_decided_in_this_method": false, "net_moment_μB_per_formula_unit": 28.0, "magnetisation_T": 1.55, "site_moments_μB": {"Mn1": 3.47, "Mn2": 3.49, "Mn3": 3.5, "Mn4": 3.4, "Mn5": 3.53, "O1": -0.03, "O4": -0.03}, "spin_polarisation_at_fermi_level_percent": 100, "whole_band_gap_of_the_insulating_spin_eV": 4.08, "list_of_orders": [{"order": "parallel spins", "energy_meV_per_magnetic_atom": 0}, {"order": "spins opposed in all of the Mn1–Mn4 pairs at 3.24 Å, none of the Mn2–Mn5 pairs at 3.24 Å and none of the Mn3–Mn5 pairs at 3.24 Å", "energy_meV_per_magnetic_atom": 18.8}, {"order": "spins opposed in none of the Mn1–Mn4 pairs at 3.24 Å, all of the Mn2–Mn5 pairs at 3.24 Å and none of the Mn3–Mn5 pairs at 3.24 Å", "energy_meV_per_magnetic_atom": 19.4}]}, "measured": ["The measured magnetic order is ferrimagnetic, at 1.5 K, by neutron diffraction, on a polycrystal (Johnson et al., arXiv:1808.09155, 2018).", "The measured net moment is 4 μB per formula unit, a remanent moment, at a low temperature, by magnetisation measurements, on a polycrystal (Johnson et al., arXiv:1808.09155, 2018).", "The measured ordered moment of its Mn atoms is 3.86 μB, the largest, on the A-site manganese, at 1.5 K, by neutron diffraction, on a powder (Johnson et al., arXiv:1808.09155, 2018).", "A real order can be non-collinear, or repeat over a longer distance than any of the few arrangements that are calculated.", "A measured moment includes the orbital part, which a calculation without spin–orbit coupling leaves out.", "An ordered moment that is measured by neutrons includes the orbital part, and in an antiferromagnet is lowered by zero-point fluctuations of the spins, while a calculated one is the spin within a sphere.", "Measured: net moment 0.2 μB/atom (a remanent moment, at a low temperature, by magnetisation measurements, on a polycrystal)."], "ground_state": {"method": "r²SCAN+U", "program": "dft", "energy_above_hull_meV_per_atom": 7}, "notes_on_the_results": {"notes": ["By their coarse meshes of k-points, the list's energies can be several meV off.", "This is the lowest state found from 40 collinear starts. The list's distances and energies, per Mn, are from rougher runs with fewer k-points, on the structure relaxed from parallel spins. The list leaves out further states, from +22 up.", "The electrons with a U may settle in several states, and this is the lowest that a search found in this cell.", "It is a half-metal, with its gap in the minority spin.", "The crystal comes out as a metal with its U, which suits insulators: a U favours moments, and an order of charges or orbitals that would open a gap can be missed."]}}